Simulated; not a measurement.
{"formula": "BaSiB2Se6", "space_group": "P1", "property": "electronic permittivity and Born charges", "method": {"name": "HSE06 perturbation theory, with the ions held, on the structure from r²SCAN", "program": "dft", "known_error": "In our tests of HSE06 on 19 crystals without moments, the electronic permittivity was typically 2% from the measured one, and at worst 35% too low."}, "notes": ["The indices and the reflectance, at normal incidence, hold well below the gap and above the vibrations, and the polarisability is by Clausius and Mossotti's relation. A single permittivity is a mean over directions, and the single index and the reflectance follow from the mean electronic permittivity. The principal indices are listed lowest first, and the birefringence is their spread.", "Tensors have x along a and y in the plane of a and b, and a Born tensor is that of the atom at its site's listed position, with a row for each direction of the field. An element's sites are numbered in the structure's order.", "The structure's stability wasn't tested in HSE06.", "The remaining notes are on the crystal's structure and ground state.", "The gap in r²SCAN is typically 20 to 30% too narrow, by our tests."], "values": {"electronic_permittivity": 6.16, "refractive_index": 2.48, "principal_refractive_indices": [2.444, 2.464, 2.538], "birefringence": 0.094, "reflectance_below_the_gap": 0.181, "electronic_polarisability_Å3_per_formula_unit": 34.5, "electronic_permittivity_tensor": [[6.07, 0.06, 0.17], [0.06, 6.09, 0.06], [0.17, 0.06, 6.34]], "born_charges_e": [{"site": "Ba", "mean": 3.07, "tensor": [[3.01, 0.04, 0.1], [0.11, 3.08, 0.09], [0.01, 0.18, 3.12]]}, {"site": "Si", "mean": 2.53, "tensor": [[2.24, -0.03, -0.17], [-0.36, 2.5, -0.64], [0.44, 0.35, 2.85]]}, {"site": "B1", "mean": 1.63, "tensor": [[1.4, -0.37, -0.21], [0.4, 1.9, 0.38], [0.08, -0.1, 1.6]]}, {"site": "B2", "mean": 1.58, "tensor": [[1.67, 0.33, 0.36], [-0.02, 1.51, 0.02], [-0.34, -0.37, 1.56]]}, {"site": "Se1", "mean": -1.45, "tensor": [[-1.19, 0.28, -0.02], [0.25, -1.84, 0.32], [-0.12, 0.23, -1.32]]}, {"site": "Se2", "mean": -1.38, "tensor": [[-1.65, 0.14, 0.1], [0.09, -1.34, -0.12], [0.13, 0, -1.14]]}, {"site": "Se3", "mean": -1.53, "tensor": [[-1.33, -0.07, -0.08], [-0.27, -1.81, -0.26], [-0.28, -0.41, -1.43]]}, {"site": "Se4", "mean": -1.49, "tensor": [[-1.56, -0.15, 0.29], [-0.01, -1.26, 0.32], [0.27, 0.23, -1.67]]}, {"site": "Se5", "mean": -1.5, "tensor": [[-1.07, -0.1, -0.07], [-0.02, -1.5, 0.03], [-0.09, -0.1, -1.94]]}, {"site": "Se6", "mean": -1.47, "tensor": [[-1.52, -0.07, -0.3], [-0.18, -1.24, -0.13], [-0.1, -0.01, -1.64]]}]}, "structure": {"cell": {"a": 6.141, "b": 6.246, "c": 6.328, "alpha": 102.12, "beta": 98.9, "gamma": 100.71}, "sites": [["Ba", "1a", 0, 0, 0], ["Si", "1a", 0.4552, 0.2033, 0.5976], ["B", "1a", 0.1884, 0.609, 0.4348], ["B", "1a", 0.6118, 0.468, 0.195], ["Se", "1a", 0.1268, 0.3177, 0.5481], ["Se", "1a", 0.3087, 0.5653, 0.1497], ["Se", "1a", 0.3971, 0.8675, 0.696], ["Se", "1a", 0.5681, 0.1563, 0.2666], ["Se", "1a", 0.7277, 0.4254, 0.895], ["Se", "1a", 0.8834, 0.7137, 0.3986]], "relaxed_in": "r²SCAN", "starting_structure": "a guess, made by putting other elements into another crystal's structure, and relaxing or resizing it with learned potentials"}, "ground_state": {"method": "r²SCAN", "program": "dft", "energy_above_hull_meV_per_atom": 10, "magnetic_order": "none"}, "run_times": {"this_property": ["HSE06 single point (10 atoms, 3×3×3 k-mesh): 27 s on 16 vCPUs (Intel Xeon).", "HSE06 DFPT permittivity and Born charges with their ground state (10 atoms, 3×3×3 k-mesh, further k-points of its own for the field's response): 86 s on 16 vCPUs (AMD EPYC).", "Together these used 30 vCPU-minutes."]}}